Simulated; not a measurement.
{"formula": "C24H26Cl2N4O12", "space_group": "P2/c", "property": "relaxed structure and formation energy", "method": {"name": "r²SCAN+rVV10", "program": "dft", "known_error": "On molecular and organic crystals with hydrogen in our tests, none with a Hubbard U, it put 14 formation energies 0.1 eV per atom below their measured enthalpies, and made volumes 5% too small, on average. Its competing phases and elements may have used one too. Put on one zero, their energies agreed within 0.13 meV per atom in nine of ten, but about one magnetic run in fifty ended in another state."}, "notes": ["The hull is built from a list of measured and predicted phases of these elements, in the same method. Most of those were relaxed by a learned potential and then loosely by DFT, which in a few left the potential's cell as it was.", "The formation energy leaves out zero-point energy, which matters with so much hydrogen, and in our tests those of compounds rich in N–H bonds lay 0.06 to 0.19 eV per atom below their measured enthalpies.", "An organic compound can lie far above the hull and still keep, since its bonds change only over high barriers.", "The groups are judged by their atoms' distances, and leave out bonds to metals.", "A label such as C1 counts that element's sites, in the structure's order.", "The formation energy is relative to graphite, H₂ molecules, O₂ molecules, N₂ molecules and Cl₂ molecules.", "Our list of phases has no other structure of this formula, so none was compared.", "The gap in r²SCAN+rVV10 is typically 20 to 30% too narrow, by our tests."], "structure": {"cell": {"a": 10.129, "b": 6.307, "c": 10.966, "beta": 113.84}, "sites": [["C", "4g", 0.0193, 0.2785, 0.4095], ["C", "4g", 0.0705, 0.3823, 0.8086], ["C", "4g", 0.1138, 0.4604, 0.4081], ["C", "4g", 0.1628, 0.211, 0.823], ["C", "4g", 0.2488, 0.4739, 0.5111], ["C", "4g", 0.2951, 0.2038, 0.9298], ["H", "2a", 0, 0, 0], ["H", "4g", 0.1341, 0.0843, 0.7501], ["H", "4g", 0.2911, 0.3544, 0.5883], ["H", "4g", 0.2965, 0.2663, 0.2731], ["H", "4g", 0.3701, 0.074, 0.9467], ["H", "4g", 0.4154, 0.098, 0.2923], ["H", "4g", 0.4389, 0.3528, 0.0943], ["O", "4g", 0.0819, 0.1381, 0.499], ["O", "4g", 0.1087, 0.2741, 0.1698], ["O", "4g", 0.3959, 0.2302, 0.3296], ["N", "4g", 0.3356, 0.3623, 0.0185], ["Cl", "2f", 0.5, 0.8186, 0.25]], "relaxed_in": "r²SCAN+rVV10", "before_relaxation": {"source": "a measured one from the Crystallography Open Database", "space_group": "P2/c", "cell": {"a": 10.665, "b": 6.222, "c": 11.691, "beta": 117.81}, "sites": [["C", "4g", 0.0168, 0.2823, 0.4087], ["C", "4g", 0.0714, 0.389, 0.8083], ["C", "4g", 0.1127, 0.4601, 0.4084], ["C", "4g", 0.1659, 0.2251, 0.8195], ["C", "4g", 0.2469, 0.4731, 0.5119], ["C", "4g", 0.297, 0.2197, 0.9246], ["H", "2a", 0, 0, 0], ["H", "4g", 0.139, 0.118, 0.7544], ["H", "4g", 0.2768, 0.3704, 0.5797], ["H", "4g", 0.321, 0.254, 0.287], ["H", "4g", 0.3616, 0.1087, 0.9322], ["H", "4g", 0.417, 0.119, 0.288], ["H", "4g", 0.426, 0.36, 0.086], ["O", "4g", 0.0774, 0.1443, 0.499], ["O", "4g", 0.1077, 0.2785, 0.1727], ["O", "4g", 0.3983, 0.2314, 0.324], ["N", "4g", 0.3355, 0.3693, 0.017], ["Cl", "2f", 0.5, 0.816, 0.25]]}}, "values": {"formation_energy_eV_per_atom": -0.475, "energy_above_hull_meV_per_atom": 183, "cohesive_energy_eV_per_atom": 4.91, "band_gap_eV": 2.79, "gap_is_direct": true, "least_direct_gap_eV": 2.79, "density_g_per_cm3": 1.64, "volume_Å3_per_atom": 9.42, "magnetic_order": "none", "covalent_groups_of_non_metals_per_formula_unit": {"C12H8N2O4": 1, "C12H10N2O4": 1, "H2O": 4}, "dimensions_of_bonding": 1, "is_polar": false, "nearest_neighbours_Å": {"H–O": 0.97, "H–N": 1.04, "C–H": 1.08, "C–O": 1.24, "C–C": 1.38, "H–Cl": 2.09}, "neighbours": {"C1": "2 O at 1.24 and 1.28 Å (125° apart) and 1 C at 1.50 Å", "C2 and C3": "3 C at 1.38 to 1.50 Å", "C4": "1 H at 1.08 Å and 2 C at 1.38 and 1.39 Å (C–C–C 120°)", "C5 and C6": "1 H at 1.08 Å, 1 N at 1.34 Å and 1 C at 1.38 Å (N–C–C 120°)", "H1": "2 O at 1.21 Å (180° apart)", "H2, H3 and H5": "1 C at 1.08 Å", "H4": "1 O at 0.97 Å, facing 1 O at 1.78 Å (O–H···O 168°)", "H6": "1 O at 0.98 Å, facing 1 Cl at 2.09 Å (O–H···Cl 167°)", "H7": "1 N at 1.04 Å, facing 1 O at 1.72 Å (N–H···O 151°)", "O1": "1 H at 1.21 Å and 1 C at 1.28 Å", "O2": "1 C at 1.24 Å", "O3": "2 H at 0.97 and 0.98 Å (105° apart)", "N": "1 H at 1.04 Å and 2 C at 1.34 Å (C–N–C 122°)", "Cl": "2 H at 2.09 Å (65° apart)"}, "lowest_mixture_of_other_formulas": [{"formula": "C", "share_of_atoms": 0.309}, {"formula": "NH4HCO3", "space_group": "Pccn", "share_of_atoms": 0.294, "formation_energy_eV_per_atom": -0.965, "structure_is_from": "the Materials Project"}, {"formula": "H2O", "space_group": "R-3", "share_of_atoms": 0.176, "formation_energy_eV_per_atom": -1.067, "structure_is_from": "the Materials Project"}, {"formula": "NH4Cl", "space_group": "P-43m", "share_of_atoms": 0.176, "formation_energy_eV_per_atom": -0.706, "structure_is_from": "the Materials Project"}, {"formula": "CO2", "space_group": "Pa-3", "share_of_atoms": 0.044, "formation_energy_eV_per_atom": -1.384, "structure_is_from": "the Materials Project"}], "energy_above_that_mixture_meV_per_atom": 183}, "measured": ["Measured at 173 K: a = 10.665 Å, b = 6.222 Å, c = 11.691 Å and β = 117.81° (Custelcean and Gorbunova, CrystEngComm, 2005; COD 7203745). The relaxed volume is 6.6% smaller. In the measured cell, the relaxed fractional coordinates put every atom but H within 0.13 Å of its measured place, and every H within 0.27 Å. A measured place of H is often rough, above all where it was found with X-rays, which hardly see H and put it too near the atom that it is bonded to."], "notes_on_the_results": {"notes": ["DFT reaches this structure both by itself and after a learned potential has taken the relaxation's first steps. No distortion of lower symmetry was looked for, except any that an order of spins or orbitals brings, so the crystal may be unstable against one.", "Its volume ends 7% smaller and its cell's c ends 6% shorter than in the measured structure from which it began. The calculation leaves out thermal and zero-point expansion.", "The strongest bonds, judged by their lengths, form chains, separate H₂O groups and single Cl atoms, and the shortest contact between those is H–O at 1.72 Å. Between atoms other than H it is O–N at 2.68 Å.", "No moments survive from a start with parallel spins.", "The band gap is direct, at the zone-boundary point k = (0.5, 0.5, 0). Here k is in the reciprocal axes of the conventional cell."]}, "run_times": {"relaxation_and_ground_state": ["The learned potential PET-MAD, first guess at the structure, which DFT may not use (68 atoms): 43 s on 4 vCPUs (AMD EPYC).", "r²SCAN+rVV10 single point, 2 runs (68 atoms, 18 k-points, spin-polarised): 18 to 22 s each on 16 vCPUs (AMD EPYC).", "r²SCAN+rVV10 relaxation, 4 runs (68 atoms): from 13 s (12 k-points, 2 steps) to 37 s (18 k-points, 12 steps) on 16 vCPUs (AMD EPYC), summing to 1.7 min.", "r²SCAN+rVV10 single point with band energies, 2 runs (68 atoms, 18 k-points): 14 s (bands at 19 k-points) and 24 s (bands at 56 k-points) on 16 vCPUs (AMD EPYC).", "Together these used 51 vCPU-minutes."]}}